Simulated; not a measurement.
{"step": "SiH3N(CH3)2* → SiH2N(CH3)2* + H*", "covered_by": "CO*, 4 in the cell, or 3.6 a nm²", "face": "CoSi₂(111)", "about": "Part of a network of reactions for the thermal atomic layer deposition of CoSi2 on itself. The slab was cut from the crystal at rev-vdW-DF2's lattice (a = 5.349 Å), and is 10.7 Å thick, with its lowest 50% of atoms held and Si outermost. In rev-vdW-DF2 it had the lowest surface energy of 18 endings of 9 low-index faces that aren't polar, each in its smallest cell, at chemical potentials midway between those of the film's equilibria with its two neighbouring solids. In rev-vdW-DF2's tests of this slab with Cl, CO and an adatom, a finer k-mesh than the energies' moved an energy of adsorption by up to 0.02 eV (1.6%), a wider cell (where the site was the same) by 0.01 eV (1.2%), and more held layers by 0.09 eV (7.5%), where the percentages are of those energies' mean size.", "method": "Plane-wave PAW DFT in our DFT code. rev-vdW-DF2 made the structures and vibrations, from starts that learned potentials proposed, and r²SCAN+rVV10, optB88-vdW and RPBE are single points on those structures. optB88-vdW is close kin to rev-vdW-DF2, so their agreement shows little. RPBE has no dispersion, so it binds large fragments too weakly, to the slab and to each other. A star marks what is adsorbed. Energies are electronic, with no zero-point energy unless they say so. PET-MAD ran with D3 dispersion. The slab is Co36Si72, with its lowest 54 atoms held, in a cell of 1.12 nm² by 27.5 Å, with a dipole correction. Its k-mesh is 2×2 shifted for structures and 3×3 shifted for energies, which are extrapolated from a Gaussian smearing of 0.2 eV. Each energy had a search for lower electronic states. rev-vdW-DF2's also tested for a magnet, and the other methods have spin only where it found one. In a bond or a structure the slab's atoms are marked (s) and the layer's (l), and z is from the slab's highest atom under the layer alone. Atoms count as bonded within 1.22 times the sum of their covalent radii plus 0.1 Å, and hollows of different stacking aren't told apart. Wavenumbers are with the slab held still, so by the reduced mass the stretch of a bond to one of its atoms is too low, by up to about half where that atom is much the lighter. The layer is held still too, so the stretch of a heavy atom's bond to one of its light atoms can be several times too low. The layer's copies are spectators, and whatever the equation names is added to them. Every structure has that same count, which stay whole on the slab but are arranged anew, and its energy is taken against the layer alone, as its own search arranged it, which needn't be the lowest way. What is added can squeeze the spectators into the rest of a small cell, which can cost more than on a wide face at this coverage. Only a metal atom that is added, bare or in a complex, may bond to spectators, and not if one of its ligands is their like. Any other bond to one counts as another species, and so as another step. Whether such a layer would form, or last at a process's temperature, isn't tested here. Each reactant and product is at its lowest found, in a cell of its own with the whole layer. But SiH3N(CH3)2* was sought by landing the free molecule, so a lower form may lie behind a barrier. A path may pass through such a form, and the values still count from the given one.", "the_layer_alone_in_rev-vdW-DF2": {"copies_by_their_bonds": {"C to 1 Co": 4}}, "search": "The learned potential PET-MAD began 18 scans and 40 guesses with the bonds half made, tried tops in 112 further arrangements of the spectators, and refined the lowest. A further search put DFT's top on the clean face among the spectators. DFT tried only the lowest few paths, and a lower one may exist. Moves between sites, of the spectators too, are taken to be faster than the step.", "known_errors": ["Against 15 barriers of small molecules on Ru, Rh, Ir and NiAl, derived from measurements (three are those of functionals that match molecular beams, one of them RPBE), the mean absolute error was 0.41 eV (46% of the mean size) in rev-vdW-DF2, 0.50 (55%) in r²SCAN+rVV10, 0.35 (39%) in optB88-vdW and 0.16 (18%) in RPBE. On average rev-vdW-DF2 put the 7 from the gas 0.56 eV (77%) too low, the 5 splittings on the surface 0.29 eV (31%) too low and the 3 recombinations 0.28 eV (22%) too high. In rev-vdW-DF2, 29 differences between them of over 0.2 eV (0.87 on average) were 58% off, and 86% had the right sign. So rev-vdW-DF2 missed our pass mark (0.2 eV and 25%, with differences under 50% off and 85% right in sign). RPBE met it. Trends between faces are barely tested. No measured case had a halogen, a precursor or a large ligand, or was on Mo or a silicide.", "That check is of clean faces. Among spectators only two values were checked, water's binding among O on Ru and CO's barrier to burning among O on Rh (with 0.44 of a layer, against the measured 0.5), and the mean absolute error was 0.18 eV (20% of the mean size) in rev-vdW-DF2, 0.33 (37%) in r²SCAN+rVV10, 0.18 (21%) in optB88-vdW and 0.27 (30%) in RPBE. These are too few for a pass.", "A lower arrangement may exist. A fragment that is no step's reactant has seldom had such a start.", "Of 161 random states and tops on covered faces, a search twice as long from another seed found one lower by over 0.1 eV for 29 (18%), by 1.12 eV at most, and only a higher one for 25. It found one for 1 of the 2 that had none.", "In 14 random cases with no spin in the narrower cells, VASP's r²SCAN+rVV10 gave the saddles' heights over their two ends within 0.008 eV of this program's on average (1.0% of their mean size), and 0.04 eV at worst."], "outcome": "The top is a saddle that was converged on DFT's forces, with a negative curvature along its mode. DFT relaxations from its two sides gave the structures before and after it. Those could stop at 0.05 eV/Å, so either may be a shelf and no true minimum.", "top_above_the_reactants_eV": {"covered": {"rev-vdW-DF2": 0.6, "r²SCAN+rVV10": 0.51, "optB88-vdW": 0.69, "RPBE": 0.66, "range": "0.18 eV, 29% of their mean size (0.18 eV without RPBE)"}, "clean": {"rev-vdW-DF2": 0.42, "r²SCAN+rVV10": 0.33, "optB88-vdW": 0.49, "RPBE": 0.5}}, "top_above_the_free_molecule_eV": {"covered": {"rev-vdW-DF2": -0.39, "r²SCAN+rVV10": -0.56, "optB88-vdW": -0.4, "RPBE": 0.96, "range": "1.52 eV, 263% of their mean size (0.17 eV without RPBE)", "signs": "differ, but only by RPBE's"}, "clean": {"rev-vdW-DF2": -0.58, "r²SCAN+rVV10": -0.82, "optB88-vdW": -0.54, "RPBE": 0.57}}, "rise_of_the_top_from_the_clean_face_eV": {"rev-vdW-DF2": 0.19, "r²SCAN+rVV10": 0.26, "optB88-vdW": 0.15, "RPBE": 0.39, "range": "0.24 eV, 97% of their mean size (0.11 eV without RPBE)", "signs": "agree"}, "rates": {"about": "By transition-state theory, at kT/h over the highest in free energy of the top and the two sides, with no tunnelling, diffusion or count of equivalent paths. Where two fragments meet, a constant is per site, and is to be multiplied by both coverages. The adsorbate's atoms vibrate harmonically on a rigid slab, with imaginary modes and those under 50 cm⁻¹ raised to that, which understates the entropy of what is loosely bound. They leave out the layer's own vibrations and the entropy of its arrangements. The products apart have no energy here, so no rise to them is counted.", "°C": [200, 300, 400], "forward": {"rev-vdW-DF2_zero_point_change_to_the_top_eV": -0.02, "rev-vdW-DF2_prefactor_over_the_top_at_300_°C_per_s": "9.3e+11", "log10_rate_constant_per_s": {"rev-vdW-DF2": [5.8, 6.9, 7.6], "r²SCAN+rVV10": [6.8, 7.7, 8.3], "optB88-vdW": [4.9, 6.1, 7.0], "RPBE": [5.2, 6.4, 7.2], "range": [1.9, 1.6, 1.3], "range_without_RPBE": [1.9, 1.6, 1.3]}}, "from_the_gas": {"about": "Of an ideal gas that is trapped at every collision, and then either leaves or takes this step, on 15 sites a nm². It assumes a free way to where the path begins, which may be a ready hole in the layer, so the real chance may be orders of magnitude lower.", "collisions_per_site_and_s_at_10_Pa": [9300.0, 8500.0, 7800.0], "log10_chance_per_collision_if_the_way_in_is_free": {"rev-vdW-DF2": [-2.6, -3.2, -3.5], "r²SCAN+rVV10": [-0.9, -1.7, -2.3], "optB88-vdW": [-2.6, -3.2, -3.5], "RPBE": [-17.0, -15.1, -13.7], "range": [16.1, 13.4, 11.4], "range_without_RPBE": [1.7, 1.5, 1.2]}}}, "in_rev-vdW-DF2": {"apart": {"SiH3N(CH3)2*": "N to 1 Si", "H*": "H to 1 Si"}, "along_the_path": {"before": {"eV_against_the_top_on_the_structures_mesh": -0.53, "parting_Si10–H11_Å": 1.48, "bonded": "N to 1 Si"}, "top": {"eV_against_the_top_on_the_structures_mesh": 0.0, "parting_Si10–H11_Å": 1.57, "bonded": "N to 1 Si; Si to 1 Si; H to 1 Si"}, "after": {"eV_against_the_top_on_the_structures_mesh": -1.1, "parting_Si10–H11_Å": 2.17, "bonded": "N to 1 Si; Si to 1 Co and 2 Si; H to 1 Si"}}, "at_the_top": {"bonds_to_the_slab_Å": {"N5–Si(s)": [2.0], "Si10–Si(s)": [2.85], "H11–Si(s)": [1.82]}, "own_bonds_Å": {"C1–N5": 1.49, "N5–C6": 1.5, "N5–Si10": 1.89, "Si10–H11": 1.57, "Si10–H12": 1.48, "Si10–H13": 1.5}, "bader_charge_e": -0.16, "bader_charges_e": {"C1": 0.26, "N5": -1.49, "C6": 0.27, "Si10": 2.54}, "work_function_eV": {"the_layer_alone": 5.38, "with_it": 4.48}, "wavenumbers_cm-1": "237i 84 103 114 206 225 256 269 306 338 365 448 525 548 763 785 844 900 981 1070 1088 1139 1151 1192 1382 1409 1412 1422 1434 1440 1619 2090 2218 2934 2943 3008 3018 3049 3081", "to_the_nearest_spectators_Å": ["H3–C(l) 2.49", "H11–C(l) 2.56", "H12–O(l) 2.87"], "structure_Å": "C1 0.00 0.00 2.69; H2 0.28 0.12 3.75; H3 0.20 0.93 2.14; H4 -1.07 -0.23 2.61; N5 0.78 -1.12 2.07; C6 0.41 -2.38 2.79; H7 -0.64 -2.61 2.56; H8 0.54 -2.25 3.87; H9 1.03 -3.21 2.43; Si10 2.59 -0.64 2.35; H11 3.99 -1.11 1.83; H12 2.73 0.80 2.65; H13 2.73 -1.44 3.61; Si(s) 0.47 -1.22 0.10; Si(s) 4.14 -1.17 0.01; C(l) 0.45 3.31 1.44; C(l) 6.32 -0.11 1.46; O(l) 4.17 3.28 2.63"}}, "notes": ["On the clean face, the saddle's mode hardly changes the reacting Si–H distance, so it's mainly another motion, such as a turn, a slide or an approach to the slab.", "In RPBE the reactant lies above the free molecule at this structure, so barriers and rates from that state mean little there."], "doubts": ["The barrier to getting through the layer from the gas has no estimate here, and may be what limits this step."], "run_times": ["a search for a fragment's layers with the learned potential PET-MAD (144 atoms): 5,457 s on 16 vCPUs (AMD EPYC).", "anneals by molecular dynamics, and relaxations with a learned potential, and not DFT (116 atoms): 148 s on one shared H100.", "relaxations with a learned potential, and not DFT (116 atoms): 1 s on one shared H100.", "rev-vdW-DF2 relaxation of a slab in our DFT code, 4 runs (116 atoms): 117 to 230 s each on 16 vCPUs (AMD EPYC, Intel Xeon).", "rev-vdW-DF2 single point on a slab in our DFT code, with a search for lower electronic states, 3 runs (116 to 129 atoms): 50 to 690 s each on 16 vCPUs (AMD EPYC, Intel Xeon).", "a search for a fragment's poses with the learned potential PET-MAD (121 atoms): 1,353 s on 16 vCPUs (AMD EPYC).", "a search for a step's saddles with the learned potential PET-MAD, 3 runs (121 to 129 atoms): 1,191 to 3,267 s each on 16 vCPUs (AMD EPYC).", "a search for a fragment's poses among spectators with the learned potential PET-MAD (129 atoms): 839 s on 16 vCPUs (AMD EPYC).", "rev-vdW-DF2 search for a saddle and its ends in our DFT code, with the learned potential PET-MAD choosing the steps (129 atoms): 1,140 s on 16 vCPUs (AMD EPYC).", "r²SCAN+rVV10 single point on a slab in our DFT code, with a search for lower electronic states, 2 runs (116 to 129 atoms): 226 to 324 s each on 16 vCPUs (AMD EPYC, Intel Xeon).", "optB88-vdW single point on a slab in our DFT code, with a search for lower electronic states, 2 runs (116 to 129 atoms): 78 to 83 s each on 16 vCPUs (AMD EPYC).", "RPBE single point on a slab in our DFT code, with a search for lower electronic states, 2 runs (116 to 129 atoms): 49 to 56 s each on 16 vCPUs (AMD EPYC, Intel Xeon).", "rev-vdW-DF2 force constants of an adsorbate by finite differences in our DFT code, 3 runs (129 atoms): 316 to 669 s each on 16 vCPUs (AMD EPYC)."]}